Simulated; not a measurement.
{"formula": "Li3CeSb2", "space_group": "P-3m1", "property": "altermagnetism and spin splitting", "method": {"name": "r²SCAN", "program": "dft", "known_error": "Its classing of a given order agreed with a second analysis for all 137 antiferromagnets in our tests, so it is as sure as the calculated order and structure."}, "notes": ["These values belong to the calculated collinear order, which may well not be the real one, and another order would have others.", "The values leave out spin–orbit coupling.", "The remaining notes are on the crystal's structure and ground state.", "r²SCAN leaves the 4f electron of trivalent Ce at the Fermi level, which can make an insulator a metal. A partly filled 4f shell has several states in r²SCAN, and a calculation can end in one that is up to 0.1 eV per atom above the lowest.", "In our tests on intermetallic compounds and pnictides of trivalent Ce, HSE06 narrowed the gap in over a third, and widened it in most others. So the gap in r²SCAN can be too wide as well as too narrow.", "r²SCAN can choose the wrong magnetic order, or give one to a crystal that really has none."], "values": {"is_altermagnet": false, "largest_spin_moment_within_a_sphere_μB": 1.06}, "structure": {"cell": {"a": 4.619, "c": 7.419}, "sites": [["Li", "1a", 0, 0, 0], ["Li", "2d", "1/3", "2/3", 0.1426], ["Ce", "1b", 0, 0, 0.5], ["Sb", "2d", "1/3", "2/3", 0.7562]], "relaxed_in": "r²SCAN", "starting_structure": "a calculated one from the Materials Project"}, "ground_state": {"method": "r²SCAN", "program": "dft", "energy_above_hull_meV_per_atom": 0, "magnetic_order": "antiferromagnetic"}, "notes_on_the_results": {"notes": ["In the calculated order, spins are opposed in 2/3 of the Ce–Ce pairs at 4.62 Å. The real crystal's pattern can be another.", "It isn't an altermagnet, since a translation takes one spin's atoms to the other's, which makes the two spins' bands the same at every k-point. None of the orders that were searched is one."]}}